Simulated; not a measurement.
{"step": "CNH2* → CNH* + H*", "face": "Mo(111)", "about": "Part of a network of reactions for the thermal atomic layer deposition of Mo on itself. The slab was cut from the crystal at rev-vdW-DF2's lattice (a = 3.149 Å), and is 9.7 Å thick, with its lowest 50% of atoms held. In rev-vdW-DF2 its surface energy is 8% above that of the lowest face that was tried, (110). In rev-vdW-DF2's tests of this slab with Cl, CO and an adatom, a finer k-mesh than the energies' moved an energy of adsorption by up to 0.03 eV (1.5%), a wider cell (where the site was the same) by 0.010 eV (0.6%), and more held layers by 0.06 eV (3.7%), where the percentages are of those energies' mean size.", "method": "Plane-wave PAW DFT in our DFT code. rev-vdW-DF2 made the structures and vibrations, from starts that learned potentials proposed, and r²SCAN+rVV10, optB88-vdW and RPBE are single points on those structures. optB88-vdW is close kin to rev-vdW-DF2, so their agreement shows little, and RPBE has no dispersion, so it binds large fragments too weakly. A star marks what is adsorbed. Each fragment is alone in its cell on a clean face, where a film that grows is crowded and rough. Energies are electronic, with no zero-point energy unless they say so. The slab is Mo84, with its lowest 42 atoms held, in a cell of 1.20 nm² by 25 Å, with a dipole correction. Its k-mesh is 2×2 shifted for structures and 3×3 shifted for energies, which are extrapolated from a Gaussian smearing of 0.2 eV. Each energy had a search for lower electronic states. rev-vdW-DF2's also tested for a magnet, and the other methods have spin only where it found one. Wavenumbers are with the slab held still, so by the reduced mass the stretch of a bond to one of its atoms is too low, by up to about half where that atom is much the lighter. Reactants and products are each at their lowest found, and apart, from runs that aren't among those timed here. Atoms count as bonded within 1.22 times the sum of their covalent radii plus 0.1 Å, and hollows of different stacking aren't told apart.", "search": "The learned potential PET-MAD began 18 scans and 40 guesses with the bonds half made, and refined the lowest, which it also tried at 24 other places. Another learned potential climbed from 32 copies of the lowest tops. DFT tried 2 of the lowest paths, and a lower one may exist. Moves between sites and conformers are taken to be faster than the step. One calculator jumped between all these structures, which is the likely cause of any warning on its trajectory's energy.", "known_errors": ["Against 15 barriers of small molecules on Ru, Rh, Ir and NiAl, derived from measurements (three are those of functionals that match molecular beams, one of them RPBE), the mean absolute error was 0.41 eV (46% of the mean size) in rev-vdW-DF2, 0.50 (55%) in r²SCAN+rVV10, 0.35 (39%) in optB88-vdW and 0.16 (18%) in RPBE. On average rev-vdW-DF2 put the 7 from the gas 0.56 eV (77%) too low, the 5 splittings on the surface 0.29 eV (31%) too low and the 3 recombinations 0.28 eV (22%) too high. In rev-vdW-DF2, 29 differences between them of over 0.2 eV (0.87 on average) were 58% off, and 86% had the right sign. So rev-vdW-DF2 missed our pass mark (0.2 eV and 25%, with differences under 50% off and 85% right in sign). RPBE met it. Trends between faces are barely tested. No measured case had a halogen, a precursor or a large ligand, or was on Mo or a silicide.", "A random 162 steps were searched again on PET-MAD alone, about three times as hard and from another seed. In rev-vdW-DF2 its top was over 0.1 eV lower (about 14% of a typical barrier) in 24, and that much higher in 11. Only 10 of the lower ones were converged saddles that lead to the products, and those were at most 0.5 eV lower.", "As a test of the program alone, VASP made r²SCAN+rVV10 single points on the same structures for 1099 steps of smaller fragments without spin. Its barriers differed from our DFT code's by a mean 0.004 eV (0.6% of their mean size), and by at most 0.03."], "outcome": "The top is a saddle that was converged on DFT's forces, with a negative curvature along its mode. DFT relaxations from its two sides gave the structures before and after it. Those could stop at 0.05 eV/Å, so either may be a shelf and no true minimum.", "top_above_the_reactants_eV": {"rev-vdW-DF2": 0.9, "r²SCAN+rVV10": 0.97, "optB88-vdW": 0.93, "RPBE": 0.97, "range": "0.07 eV, 7% of their mean size (0.07 eV without RPBE)"}, "reaction_energy_eV": {"rev-vdW-DF2": -0.4, "r²SCAN+rVV10": -0.5, "optB88-vdW": -0.41, "RPBE": -0.31, "range": "0.19 eV, 47% of their mean size (0.10 eV without RPBE)", "signs": "agree"}, "rates": {"about": "By transition-state theory, at kT/h over the highest in free energy of the top and the two sides, with no tunnelling, diffusion or count of equivalent paths. Where two fragments meet, a constant is per site, and is to be multiplied by both coverages. The adsorbate's atoms vibrate harmonically on a rigid slab, with imaginary modes and those under 50 cm⁻¹ raised to that, which understates the entropy of what is loosely bound.", "°C": [200, 300, 400], "forward": {"rev-vdW-DF2_zero_point_change_to_the_top_eV": -0.25, "rev-vdW-DF2_prefactor_over_the_top_at_300_°C_per_s": "1.2e+13", "log10_rate_constant_per_s": {"rev-vdW-DF2": [6.0, 7.3, 8.3], "r²SCAN+rVV10": [5.3, 6.8, 7.8], "optB88-vdW": [5.7, 7.1, 8.1], "RPBE": [5.3, 6.7, 7.8], "range": [0.7, 0.6, 0.5], "range_without_RPBE": [0.7, 0.5, 0.5]}}, "backward": {"rev-vdW-DF2_zero_point_change_to_the_top_eV": -0.05, "rev-vdW-DF2_prefactor_over_the_top_at_300_°C_per_s": "6.2e+12", "log10_rate_constant_per_s": {"rev-vdW-DF2": [-0.6, 1.8, 3.5], "r²SCAN+rVV10": [-2.4, 0.3, 2.2], "optB88-vdW": [-1.0, 1.4, 3.2], "RPBE": [-0.3, 2.0, 3.7], "range": [2.1, 1.7, 1.5], "range_without_RPBE": [1.8, 1.5, 1.3]}}}, "in_rev-vdW-DF2": {"apart": {"CNH2*": "C to 4 Mo; N to 1 Mo", "CNH*": "C to 4 Mo; N to 3 Mo", "H*": "H to 2 Mo"}, "along_the_path": {"before": {"eV_against_the_top_on_the_structures_mesh": -0.89, "parting_N2–H3_Å": 1.03, "bonded": "C to 4 Mo; N to 1 Mo"}, "top": {"eV_against_the_top_on_the_structures_mesh": 0.0, "parting_N2–H3_Å": 1.45, "bonded": "C to 4 Mo; N to 1 Mo; H to 2 Mo"}, "after": {"eV_against_the_top_on_the_structures_mesh": -0.91, "parting_N2–H3_Å": 2.97, "bonded": "C to 4 Mo; N to 1 Mo; H to 2 Mo"}}, "at_the_top": {"bonds_to_the_slab_Å": {"C1–Mo(s)": [2.18, 2.19, 2.2, 2.28], "N2–Mo(s)": [2.16], "H3–Mo(s)": [2.13, 2.13]}, "own_bonds_Å": {"C1–N2": 1.38, "N2–H4": 1.03}, "bader_charge_e": -1.22, "bader_charges_e": {"C1": -0.44, "N2": -1.1, "H3": -0.06, "H4": 0.38}, "work_function_eV": {"clean": 4.27, "with_it": 4.04}, "d_band_centre_of_the_bonded_atoms_when_clean_eV": -0.16, "largest_move_of_a_slab_atom_Å": 0.15, "wavenumbers_cm-1": "1427i 234 289 334 364 402 598 777 921 1027 1135 3300", "structure_Å": "C1 0.00 0.00 0.50; N2 0.60 0.80 1.46; H3 0.39 2.17 1.05; H4 0.48 0.58 2.46; Mo(s) -0.22 0.86 -1.49; Mo(s) 0.65 -1.72 -0.70; Mo(s) -1.86 -1.04 0.03; Mo(s) 2.21 0.39 0.08; Mo(s) 1.41 2.87 -0.68; Mo(s) -1.09 3.30 0.03"}}, "run_times": ["a search for a fragment's poses with the learned potential PET-MAD (88 atoms): 127 s on 16 vCPUs (AMD EPYC).", "a search for a step's saddles with the learned potential PET-MAD (88 atoms): 974 s on 16 vCPUs (AMD EPYC).", "rev-vdW-DF2 search for a saddle and its ends in our DFT code, with the learned potential PET-MAD choosing the steps (88 atoms): 1,234 s on 16 vCPUs (AMD EPYC).", "rev-vdW-DF2 relaxation of a slab in our DFT code (84 atoms): 71 s on 16 vCPUs (Intel Xeon).", "rev-vdW-DF2 single point on a slab in our DFT code, with a search for lower electronic states, 3 runs (84 to 88 atoms): 55 to 929 s each on 16 vCPUs (AMD EPYC, Intel Xeon).", "r²SCAN+rVV10 single point on a slab in our DFT code, with a search for lower electronic states, 2 runs (84 to 88 atoms): 183 to 622 s each on 16 vCPUs (AMD EPYC, Intel Xeon).", "optB88-vdW single point on a slab in our DFT code, with a search for lower electronic states, 2 runs (84 to 88 atoms): 81 to 179 s each on 16 vCPUs (Intel Xeon).", "RPBE single point on a slab in our DFT code, with a search for lower electronic states, 2 runs (84 to 88 atoms): 79 to 168 s each on 16 vCPUs (AMD EPYC, Intel Xeon).", "searches for saddles and their ends with a learned potential, and not DFT (88 atoms): 25 s on one shared H100.", "rev-vdW-DF2 force constants of an adsorbate by finite differences in our DFT code (88 atoms): 725 s on 16 vCPUs (Intel Xeon)."]}